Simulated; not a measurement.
{"formula": "Na3AlH6", "space_group": "P2_1/c", "property": "surface energy and band edges", "of": {"face": "(0 1 0)", "termination": "H, with H at 0.54 Å beneath it as cut"}, "method": {"name": "r²SCAN on a slab, with HSE06 for the band edges that are marked so", "program": "dft", "known_error": "In our tests on ten faces, ionisation energies were on average 0.4 eV off in HSE06 and 0.8 in r²SCAN, and up to 1.1 and 1.7 too low (MgO), and seven faces' affinities 0.3 and 0.4 eV off on average, and up to 0.9 and 1.2; the surface energy is untested."}, "notes": ["The band edges are the crystal's own, and leave out the face's states in the gap.", "The cut isn't flat, but goes round some atoms.", "The cut breaks 19.7 Na–H (2.21 to 2.33 Å) bonds per nm², besides 9.9 Na–H (2.62 to 2.76 Å) contacts, for the two new faces together.", "The slab is bare and stoichiometric. A learned potential (PET-OMat) chose its cut and starting positions, from which r²SCAN relaxed it, with its middle held. A reconstruction may have been missed.", "The remaining notes are on the crystal's structure and ground state.", "The gap in r²SCAN is typically 20 to 30% too narrow, by our tests."], "values": {"surface_energy_J_per_m2": 0.52, "ionisation_energy_eV": 5.31, "electron_affinity_eV": 1.77, "ionisation_energy_hse06_eV": 5.69, "electron_affinity_hse06_eV": 1.69, "gap_at_face_eV": 2.93, "filled_surface_states_above_valence_top_eV": 0.32, "empty_surface_states_below_conduction_bottom_eV": 0.29, "tensile_surface_stress_averaged_over_directions_N_per_m": -0.1, "outer_atoms_move_out_from_slab_middle_A": {"H": -0.19}}, "structure": {"cell": {"a": 5.312, "b": 5.503, "c": 9.297, "beta": 124.8}, "sites": [["Na", "2a", 0, 0, 0], ["Na", "4e", 0.2581, 0.0482, 0.7474], ["Al", "2d", 0.5, 0, 0.5], ["H", "4e", 0.1841, 0.045, 0.283], ["H", "4e", 0.2732, 0.6699, 0.0443], ["H", "4e", 0.3994, 0.2327, 0.0612]], "relaxed_in": "r²SCAN", "starting_structure": "a measured one, of the deuterated compound, from the Crystallography Open Database", "slab": {"atoms": 60, "thickness_A": 16.5, "surface_cell": {"a": 5.31, "b": 7.63, "gamma": 90.0}}}, "ground_state": {"method": "r²SCAN", "program": "dft", "energy_above_hull_meV_per_atom": 0, "magnetic_order": "none"}, "notes_on_the_results": {"notes": ["Another cut of this face gives 0.48 J/m²."]}, "run_times": {"this_property": ["The learned potential PET-OMat, first guess at the structure, which DFT may not use (20 atoms): 14 s on 4 vCPUs (AMD EPYC).", "The learned potential PET-OMat, screening and relaxations of candidate slabs, 3 runs (at most 128 atoms): from 90 s (1 face) to 18 min (14 faces) on 16 vCPUs, summing to 23 min.", "r²SCAN single point, 11 runs (cell with vacuum): from 7 s (40 atoms, 9 k-points) to 35 s (60 atoms, 12 k-points) on 16 vCPUs (Intel Xeon), summing to 3.7 min.", "r²SCAN single point, 5 runs: from 6 s (20 atoms, 60 k-points) to 31 s (40 atoms, 6 k-points, cell with vacuum) on 4 vCPUs (Intel Xeon), summing to 2.1 min.", "r²SCAN single point, 2 runs (20 atoms): 5 s (60 k-points) and 10 s (4×4×4 k-mesh) on 4 vCPUs.", "r²SCAN single point (40 atoms, 16 k-points, cell with vacuum): 8 s on 16 vCPUs (AMD EPYC).", "r²SCAN relaxation in a fixed cell (40 atoms, 12 k-points, cell with vacuum, 5 steps): 23 s on 4 vCPUs (AMD EPYC 9R45).", "r²SCAN relaxation in a fixed cell, 9 runs (cell with vacuum): from 15 s (40 atoms, 12 k-points, 4 steps) to 39 s (60 atoms, 12 k-points, 5 steps) on 16 vCPUs (Intel Xeon), summing to 4.0 min.", "r²SCAN single point with band energies, 5 runs (60 atoms, cell with vacuum): from 60 s (12 k-points, bands at 29 k-points) to 88 s (16 k-points, bands at 38 k-points) on 16 vCPUs (Intel Xeon), summing to 5.7 min.", "r²SCAN single point with band energies, 2 runs (20 atoms, bands at 1 k-point): 5 s (24 k-points) and 6 s (36 k-points) on 4 vCPUs (Intel Xeon).", "HSE06 single point with band energies (20 atoms, 24 k-points, bands at 1 k-point): 11 s on 16 vCPUs (Intel Xeon).", "HSE06 single point, 5 runs (40 atoms, cell with vacuum): from 23 s to 33 s (both of those: 6 k-points) on 16 vCPUs (Intel Xeon), summing to 2.4 min.", "Together these used 11 vCPU-hours.", "These runs were for 5 cuts of its faces together."]}}